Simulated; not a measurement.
{"formula": "Zr3Co2Ge3", "space_group": "Cmcm", "property": "orbital make-up of the electronic states", "method": {"name": "r²SCAN, with Löwdin's projections of the states", "program": "our DFT code", "known_error": "In our tests on 61 crystals, our DFT code and VASP agreed within 0.05 eV on a centre and 1 point on a share nine times in ten, but another choice of orbitals often changes a share by 10 to 60% of itself, and typically moves a centre by 0.1 eV, or by 0.3 for an early metal's d and 0.7 for a metal's p."}, "notes": ["Our DFT code projects the states on free atoms' orbitals, made orthogonal by Löwdin's method, and our own script averages over energy, so counts and shares are approximate.", "A shell's centre is the mean energy of the middle 80% of its filled states, over all its element's atoms, and its marks are the means around their 10% and 90% points. Its count includes its share of the bonds, so a formally empty shell has one too.", "Energies are from the Fermi level, and states are counted down to −12 eV, or −17 for Zr 4d, Ge 4s and Ge 4p. A shell may have gaps between its marks, so its centre is a mean and needn't be a level. Weight in a distant band can pull a mark far out, and the centre too.", "Densities of states are of both spins, and are converged to about 5%, except beside narrow peaks and in dips. Those at the Fermi level are averaged over about 0.1 eV, so beside a steep edge they take in its tail.", "The rest of the states lies in shells that aren't named, such as most elements' outer s, or in no orbital, as between the atoms. Most metals' empty p shells aren't projected on, so their neighbours' counts and shares take in part of that weight.", "The remaining notes are on the crystal's structure and ground state.", "r²SCAN puts the magnetic metals Cr, Fe and Co too low in energy beside many of their compounds, so one that has been made can seem unstable, most of all where that element is among its competing phases.", "r²SCAN can give a metal moments that are too large, or that the real one lacks, and can choose the wrong order."], "caution": "The crystal's structure or ground state is in some doubt; see the notes after the results.", "values": {"filled_shells": {"Zr 4d": {"electrons_per_atom": 3.1, "centre_eV": -2.15, "lower_mark_eV": -6.3, "upper_mark_eV": -0.3}, "Co 3d": {"electrons_per_atom": 7.9, "centre_eV": -2.0, "lower_mark_eV": -3.7, "upper_mark_eV": -0.6}, "Ge 4s": {"electrons_per_atom": 1.3, "centre_eV": -9.37, "lower_mark_eV": -11.0, "upper_mark_eV": -5.8}, "Ge 4p": {"electrons_per_atom": 3.1, "centre_eV": -3.43, "lower_mark_eV": -5.9, "upper_mark_eV": -1.3}}, "states_at_the_fermi_level_per_eV_per_atom": 0.58, "mean_states_per_eV_per_atom_in_ranges_from_the_fermi_level": {"−1.5 to 0 eV": 0.95, "−0.3 to 0 eV": 0.77, "0 to 0.3 eV": 0.44, "0 to 1.5 eV": 0.51}, "shares_at_the_fermi_level_percent": {"Zr 4d": 52, "Co 3d": 35, "Ge 4p": 7, "Ge 4s": 1, "the rest": 5}, "states_at_the_fermi_level_per_eV_per_atom_of_its_element": {"Zr 4d": 0.8, "Co 3d": 0.81, "Ge 4s": 0.008, "Ge 4p": 0.11}}, "structure": {"cell": {"a": 3.924, "b": 10.127, "c": 13.219}, "sites": [["Zr", "4c", 0, 0.135, 0.25], ["Zr", "8f", 0, 0.4208, 0.1137], ["Co", "8f", 0, 0.2762, 0.5839], ["Ge", "4c", 0, 0.8378, 0.25], ["Ge", "8f", 0, 0.1126, 0.0451]], "relaxed_in": "r²SCAN", "starting_structure": "a calculated one, made by putting other elements into a structure from the Materials Project or the Crystallography Open Database and relaxing it with the learned potential PET-OMat"}, "ground_state": {"method": "r²SCAN", "program": "our DFT code", "energy_above_hull_meV_per_atom": 26, "magnetic_order": "antiferromagnetic", "kind_of_order_is_decided_in_this_method": false}, "notes_on_the_results": {"notes": ["Within 1.5 eV of the Fermi level the density of states, per eV and atom and averaged over about 0.1 eV, is highest (1.46) at the lower end of that range. Within 1.5 eV of the Fermi level it is lowest (0.39) at +0.50 eV.", "The remaining notes are on the crystal's structure and ground state.", "The magnetic order is undecided, since the lowest states are too close to rank with confidence."]}, "run_times": {"this_property": ["Our DFT code, r²SCAN single point with density of states (32 atoms, 108 k-points, 595-point k-mesh for the density of states, spin-polarised): 8.4 min on 16 vCPUs (AMD EPYC)."]}}